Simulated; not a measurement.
{"pair": "P–P", "atomic_numbers": [15, 15], "series": ["Short-range repulsion between P and another atom", "Short-range repulsion between two atoms of one element"], "about": "The energy of two neutral atoms as they're pushed together, over that of the separate atoms in the same method. It sets how an ion scatters and slows in plasma etching, sputtering and implantation. Each value is that of the lowest electronic state found with the nuclei at rest. A real collision can be too fast to stay in that state, and can eject electrons, and in a solid the neighbours change the last few eV.", "method": "All-electron calculations in PySCF, spin-unrestricted, with scalar relativity (spin-free X2C), Gaussian nuclei, density fitting and no spin–orbit coupling. The basis is Dyall's uncontracted all-electron triple-zeta one, to which we added even-tempered diffuse functions, and d and f functions in its gaps. It has no counterpoise correction. Of the functionals, r²SCAN is the main one, and only ωB97M-V has a term for dispersion.", "search": "At each distance r²SCAN searched the spins and the numbers of filled σ, π, δ and φ orbitals, in the like double-zeta basis, with real orbitals and the symmetry C2v. It moved one electron at a time, tried the neighbouring distances' configurations and orbitals, and tried opposite spins on the two atoms. The other methods ranked up to twelve of its configurations within 2 eV of its lowest, in that basis. Its own lowest few and each of theirs were then run in the triple-zeta basis, where each method gives its lowest. They all start from r²SCAN's orbitals, so they can miss a state that it puts higher or lacks, as where Hartree–Fock would part the two spins further, or slide into another of the same symmetry. No solution's stability was tested, so one may be a saddle point, and too high. For each free atom, up to eight within 2 eV were run in every method. A d-block atom was also run from every high-spin filling of its s and d orbitals, and of their hybrids. Under about 100 eV, Hartree–Fock then made a like search of its own for the pair, and gives the lower of its two results. MP2 and CCSD(T) weren't run on that search's states.", "correlated_methods": "CCSD(T) is unrestricted MP2 in the triple-zeta basis, plus the difference between CCSD(T) and MP2 in the double-zeta one, without its highest empty orbitals. For the pair it's the lowest over the configurations that are lowest in r²SCAN, ωB97M-V or MP2. A run with an amplitude over 0.6 has broken down, and isn't counted, for the pair or for an atom. CCSD(T) also needs the same Hartree–Fock determinant in both bases. So under 100 eV it isn't given where a jump in the difference between their MP2 correlation energies suggests otherwise, as at about 0.2% of points. MP2 and CCSD(T) correlate all 30 electrons.", "formulas": "ZBL, Kr–C and Molière aren't calculations of this pair. They're the general screened Coulomb formulas that simulators of sputtering and implantation use, with the last two on Firsov's screening length, as in SDTrimSP's manual (Mutzke et al., report IPP 2019-02).", "numerical_checks": "A sample of 89 pairs was searched again, about twice as widely. Atoms with open d shells are the hardest to search, and there is one such atom in 39 of those pairs, and two in 14. Of the sample's 1845 distances, the second search was over 0.05 eV lower at 5 (at worst by 0.08 eV, for Mg–La at 2.2 Å, or 4% of its energy of 2.11 eV), and the first at 4 (at worst by 0.12 eV, for Br–Zr at 2 Å, or 7.1% of its energy of -1.67 eV). At 24 test geometries of 12 pairs, a much finer grid, exact integrals on the same density, and dropping fewer nearly dependent functions each moved r²SCAN's repulsion by at most 0.004 eV, and at most 0.7%.", "lab_check": "This sort of pair hasn't been checked against measurements, which we have only for pairs of noble gases. Pairs of noble gases missed our check against 26 curves of 14 pairs, which were fitted to the scattering of fast beams between 1954 and 1974, and mostly come from one review (Leonas, Sov. Phys. Usp. 15, 266 (1973)). At the middles of those curves, from 0.4 to 78 eV, r²SCAN's closest approach is off by a mean 5.4% (the mark was 5%, the signed mean is +3.7% and the worst 13%), CCSD(T)'s by 5.4% and the ZBL formula's by 9.7%. In its changes between pairs, of a mean 0.61 Å, r²SCAN is off by 21% (the mark was a third), with the right sign in 219 of the 222 over 0.1 Å.", "free_atoms_in_r²SCAN": {"P": {"spin": 3, "highest_filled_level_eV": -6.68}}, "energies_eV": [{"distance_Å": 0.125, "r²SCAN": 11334.9, "LDA": 11318.1, "PBE0": 11333.9, "ωB97M-V": 11337.6, "Hartree–Fock": 11352.1, "MP2": 11337.8, "CCSD(T)": 11340.2, "ZBL": 10833.3, "Kr–C": 11188.9, "Molière": 10706.7}, {"distance_Å": 0.15, "r²SCAN": 8301.0, "LDA": 8285.1, "PBE0": 8300.0, "ωB97M-V": 8303.5, "Hartree–Fock": 8317.0, "MP2": 8304.2, "CCSD(T)": 8306.2, "ZBL": 7881.9, "Kr–C": 8172.2, "Molière": 7831.5}, {"distance_Å": 0.2, "r²SCAN": 4819.5, "LDA": 4806.0, "PBE0": 4818.1, "ωB97M-V": 4821.0, "Hartree–Fock": 4831.4, "MP2": 4821.0, "CCSD(T)": 4822.5, "ZBL": 4583.0, "Kr–C": 4812.1, "Molière": 4633.5}, {"distance_Å": 0.25, "r²SCAN": 3029.7, "LDA": 3018.0, "PBE0": 3028.2, "ωB97M-V": 3030.5, "Hartree–Fock": 3039.1, "MP2": 3030.0, "CCSD(T)": 3031.0, "ZBL": 2891.2, "Kr–C": 3087.2, "Molière": 3004.8}, {"distance_Å": 0.3, "r²SCAN": 2041.7, "LDA": 2031.8, "PBE0": 2040.4, "ωB97M-V": 2042.5, "Hartree–Fock": 2049.4, "MP2": 2042.3, "CCSD(T)": 2043.2, "ZBL": 1926.0, "Kr–C": 2093.7, "Molière": 2075.2}, {"distance_Å": 0.35, "r²SCAN": 1465.4, "LDA": 1455.9, "PBE0": 1464.0, "ωB97M-V": 1465.7, "Hartree–Fock": 1472.9, "MP2": 1466.0, "CCSD(T)": 1466.8, "ZBL": 1335.4, "Kr–C": 1476.5, "Molière": 1499.6}, {"distance_Å": 0.4, "r²SCAN": 1108.3, "LDA": 1099.2, "PBE0": 1107.5, "ωB97M-V": 1108.3, "Hartree–Fock": 1116.8, "MP2": 1110.0, "CCSD(T)": 1110.3, "ZBL": 955.3, "Kr–C": 1072.0, "Molière": 1120.8}, {"distance_Å": 0.45, "r²SCAN": 812.1, "LDA": 805.4, "PBE0": 811.4, "ωB97M-V": 812.2, "Hartree–Fock": 818.6, "MP2": 812.7, "CCSD(T)": 813.3, "ZBL": 700.8, "Kr–C": 796.3, "Molière": 859.0}, {"distance_Å": 0.5, "r²SCAN": 598.5, "LDA": 593.0, "PBE0": 598.0, "ωB97M-V": 598.5, "Hartree–Fock": 603.7, "MP2": 598.4, "CCSD(T)": 598.9, "ZBL": 525.0, "Kr–C": 602.7, "Molière": 671.2}, {"distance_Å": 0.6, "r²SCAN": 343.4, "LDA": 339.1, "PBE0": 343.0, "ωB97M-V": 342.9, "Hartree–Fock": 347.3, "MP2": 342.7, "CCSD(T)": 343.1, "ZBL": 309.7, "Kr–C": 361.0, "Molière": 427.2}, {"distance_Å": 0.7, "r²SCAN": 211.1, "LDA": 207.7, "PBE0": 210.9, "ωB97M-V": 210.7, "Hartree–Fock": 214.6, "MP2": 210.7, "CCSD(T)": 211.0, "ZBL": 192.3, "Kr–C": 226.8, "Molière": 282.4}, {"distance_Å": 0.8, "r²SCAN": 137.0, "LDA": 134.1, "PBE0": 136.8, "ωB97M-V": 136.5, "Hartree–Fock": 140.2, "MP2": 136.8, "CCSD(T)": 137.0, "ZBL": 124.0, "Kr–C": 147.8, "Molière": 191.5}, {"distance_Å": 0.9, "r²SCAN": 91.85, "LDA": 89.31, "PBE0": 91.64, "ωB97M-V": 91.28, "Hartree–Fock": 94.89, "MP2": 91.74, "CCSD(T)": 91.89, "ZBL": 82.38, "Kr–C": 99.16, "Molière": 132.2}, {"distance_Å": 1.0, "r²SCAN": 61.69, "LDA": 59.43, "PBE0": 61.47, "ωB97M-V": 61.06, "Hartree–Fock": 64.61, "MP2": 61.61, "CCSD(T)": 61.75, "ZBL": 56.03, "Kr–C": 68.12, "Molière": 92.53}, {"distance_Å": 1.1, "r²SCAN": 39.91, "LDA": 37.81, "PBE0": 39.67, "ωB97M-V": 39.22, "Hartree–Fock": 42.75, "MP2": 39.78, "CCSD(T)": 39.94, "ZBL": 38.86, "Kr–C": 47.69, "Molière": 65.43}, {"distance_Å": 1.2, "r²SCAN": 23.97, "LDA": 22.02, "PBE0": 23.74, "ωB97M-V": 23.26, "Hartree–Fock": 26.75, "MP2": 23.82, "CCSD(T)": 24.0, "ZBL": 27.4, "Kr–C": 33.9, "Molière": 46.67}, {"distance_Å": 1.3, "r²SCAN": 12.76, "LDA": 11.0, "PBE0": 12.58, "ωB97M-V": 12.08, "Hartree–Fock": 15.52, "MP2": 12.67, "CCSD(T)": 12.84, "ZBL": 19.6, "Kr–C": 24.4, "Molière": 33.53}, {"distance_Å": 1.4, "r²SCAN": 5.264, "LDA": 3.658, "PBE0": 5.144, "ωB97M-V": 4.64, "Hartree–Fock": 8.019, "MP2": 5.238, "CCSD(T)": 5.399, "ZBL": 14.21, "Kr–C": 17.74, "Molière": 24.23}, {"distance_Å": 1.5, "r²SCAN": 0.484, "LDA": -1.007, "PBE0": 0.409, "ωB97M-V": -0.083, "Hartree–Fock": 3.27, "MP2": 0.514, "CCSD(T)": 0.659, "ZBL": 10.43, "Kr–C": 13.0, "Molière": 17.6}, {"distance_Å": 1.6, "r²SCAN": -2.399, "LDA": -3.813, "PBE0": -2.437, "ωB97M-V": -2.902, "Hartree–Fock": 0.454, "MP2": -2.331, "CCSD(T)": -2.202, "ZBL": 7.741, "Kr–C": 9.595, "Molière": 12.84}, {"distance_Å": 1.8, "r²SCAN": -4.719, "LDA": -6.069, "PBE0": -4.691, "ωB97M-V": -5.076, "Hartree–Fock": -1.652, "MP2": -4.641, "CCSD(T)": -4.522, "ZBL": 4.396, "Kr–C": 5.311, "Molière": 6.913}], "closest_approach": {"about": "The turning point of a head-on collision with that energy in the centre-of-mass frame, by interpolating each method's energies.", "values": [{"energy_eV": 1, "distance_Å": {"r²SCAN": 1.486, "LDA": 1.451, "PBE0": 1.484, "ωB97M-V": 1.472, "Hartree–Fock": 1.574, "MP2": 1.487, "CCSD(T)": 1.491, "ZBL": 2.392, "Kr–C": 2.392, "Molière": 2.449}, "formulas'_errors_in_%_of_r²SCAN's_distance": {"ZBL": 60.9, "Kr–C": 61.0, "Molière": 64.7}, "of_the_methods_but_Hartree–Fock": {"spread_in_%_of_r²SCAN's_distance": 2.7, "against_ZBL": "all stop the atoms closer together"}}, {"energy_eV": 3, "distance_Å": {"r²SCAN": 1.442, "LDA": 1.412, "PBE0": 1.439, "ωB97M-V": 1.43, "Hartree–Fock": 1.508, "MP2": 1.441, "CCSD(T)": 1.445, "ZBL": 1.943, "Kr–C": 1.999, "Molière": 2.076}, "formulas'_errors_in_%_of_r²SCAN's_distance": {"ZBL": 34.8, "Kr–C": 38.7, "Molière": 44.0}, "of_the_methods_but_Hartree–Fock": {"spread_in_%_of_r²SCAN's_distance": 2.3, "against_ZBL": "all stop the atoms closer together"}}, {"energy_eV": 10, "distance_Å": {"r²SCAN": 1.332, "LDA": 1.311, "PBE0": 1.33, "ωB97M-V": 1.324, "Hartree–Fock": 1.369, "MP2": 1.331, "CCSD(T)": 1.333, "ZBL": 1.514, "Kr–C": 1.586, "Molière": 1.68}, "formulas'_errors_in_%_of_r²SCAN's_distance": {"ZBL": 13.6, "Kr–C": 19.1, "Molière": 26.1}, "of_the_methods_but_Hartree–Fock": {"spread_in_%_of_r²SCAN's_distance": 1.6, "against_ZBL": "all stop the atoms closer together"}}, {"energy_eV": 30, "distance_Å": {"r²SCAN": 1.158, "LDA": 1.145, "PBE0": 1.157, "ωB97M-V": 1.154, "Hartree–Fock": 1.177, "MP2": 1.157, "CCSD(T)": 1.158, "ZBL": 1.174, "Kr–C": 1.237, "Molière": 1.334}, "formulas'_errors_in_%_of_r²SCAN's_distance": {"ZBL": 1.3, "Kr–C": 6.8, "Molière": 15.2}, "of_the_methods_but_Hartree–Fock": {"spread_in_%_of_r²SCAN's_distance": 1.1, "against_ZBL": "all stop the atoms closer together"}}, {"energy_eV": 100, "distance_Å": {"r²SCAN": 0.879, "LDA": 0.872, "PBE0": 0.878, "ωB97M-V": 0.877, "Hartree–Fock": 0.886, "MP2": 0.878, "CCSD(T)": 0.879, "ZBL": 0.852, "Kr–C": 0.898, "Molière": 0.978}, "formulas'_errors_in_%_of_r²SCAN's_distance": {"ZBL": -3.0, "Kr–C": 2.2, "Molière": 11.3}, "of_the_methods_but_Hartree–Fock": {"spread_in_%_of_r²SCAN's_distance": 0.8, "against_ZBL": "all stop the atoms farther apart"}}, {"energy_eV": 300, "distance_Å": {"r²SCAN": 0.627, "LDA": 0.624, "PBE0": 0.626, "ωB97M-V": 0.626, "Hartree–Fock": 0.629, "MP2": 0.626, "CCSD(T)": 0.626, "ZBL": 0.606, "Kr–C": 0.639, "Molière": 0.685}, "formulas'_errors_in_%_of_r²SCAN's_distance": {"ZBL": -3.2, "Kr–C": 1.9, "Molière": 9.3}, "of_the_methods_but_Hartree–Fock": {"spread_in_%_of_r²SCAN's_distance": 0.4, "against_ZBL": "all stop the atoms farther apart"}}, {"energy_eV": 1000, "distance_Å": {"r²SCAN": 0.4169, "LDA": 0.4156, "PBE0": 0.4168, "ωB97M-V": 0.4169, "Hartree–Fock": 0.4182, "MP2": 0.4171, "CCSD(T)": 0.4172, "ZBL": 0.3929, "Kr–C": 0.4114, "Molière": 0.4209}, "formulas'_errors_in_%_of_r²SCAN's_distance": {"ZBL": -5.7, "Kr–C": -1.3, "Molière": 1.0}, "of_the_methods_but_Hartree–Fock": {"spread_in_%_of_r²SCAN's_distance": 0.4, "against_ZBL": "all stop the atoms farther apart"}}, {"energy_eV": 3000, "distance_Å": {"r²SCAN": 0.2512, "LDA": 0.2507, "PBE0": 0.2511, "ωB97M-V": 0.2512, "Hartree–Fock": 0.2515, "MP2": 0.2512, "CCSD(T)": 0.2512, "ZBL": 0.2457, "Kr–C": 0.2535, "Molière": 0.2502}, "formulas'_errors_in_%_of_r²SCAN's_distance": {"ZBL": -2.2, "Kr–C": 0.9, "Molière": -0.4}, "of_the_methods_but_Hartree–Fock": {"spread_in_%_of_r²SCAN's_distance": 0.2, "against_ZBL": "all stop the atoms farther apart"}}]}, "momentum_transfer_cross_section": {"about": "The classical scattering integral of 1 − cos θ over the impact area, at that energy in the centre-of-mass frame, by our own quadrature. A calculated curve counts only where it's positive, so the pair's attraction is left out. The nuclear stopping is the energy that the moving atom loses to one at rest, integrated over the impact area, and so is that area times half its loss in a head-on collision. It's for the elements' mean masses, and leaves out electronic stopping.", "values": [{"energy_eV": 100, "area_Å²": {"r²SCAN": 3.02, "LDA": 2.97, "PBE0": 3.01, "ωB97M-V": 3.0, "Hartree–Fock": 3.07, "MP2": 3.01, "CCSD(T)": 3.02, "ZBL": 2.8, "Kr–C": 3.12, "Molière": 3.7}, "formulas'_errors_in_%_of_r²SCAN's_area": {"ZBL": -7.0, "Kr–C": 3.5, "Molière": 22.5}, "nuclear_stopping": {"P on P": {"energy_in_the_laboratory_eV": 200, "eV_Å²": {"r²SCAN": 302.0, "ZBL": 280.0}}}}, {"energy_eV": 300, "area_Å²": {"r²SCAN": 1.6, "LDA": 1.59, "PBE0": 1.6, "ωB97M-V": 1.6, "Hartree–Fock": 1.62, "MP2": 1.6, "CCSD(T)": 1.6, "ZBL": 1.48, "Kr–C": 1.65, "Molière": 1.93}, "formulas'_errors_in_%_of_r²SCAN's_area": {"ZBL": -7.6, "Kr–C": 2.7, "Molière": 20.7}, "nuclear_stopping": {"P on P": {"energy_in_the_laboratory_eV": 600, "eV_Å²": {"r²SCAN": 481.0, "ZBL": 444.0}}}}, {"energy_eV": 1000, "area_Å²": {"r²SCAN": 0.727, "LDA": 0.723, "PBE0": 0.727, "ωB97M-V": 0.727, "Hartree–Fock": 0.731, "MP2": 0.727, "CCSD(T)": 0.728, "ZBL": 0.658, "Kr–C": 0.727, "Molière": 0.798}, "formulas'_errors_in_%_of_r²SCAN's_area": {"ZBL": -9.6, "Kr–C": -0.1, "Molière": 9.7}, "nuclear_stopping": {"P on P": {"energy_in_the_laboratory_eV": 2000, "eV_Å²": {"r²SCAN": 727.0, "ZBL": 658.0}}}}, {"energy_eV": 3000, "area_Å²": {"r²SCAN": 0.298, "LDA": 0.296, "PBE0": 0.298, "ωB97M-V": 0.298, "Hartree–Fock": 0.299, "MP2": 0.298, "CCSD(T)": 0.298, "ZBL": 0.277, "Kr–C": 0.3, "Molière": 0.303}, "formulas'_errors_in_%_of_r²SCAN's_area": {"ZBL": -7.0, "Kr–C": 0.6, "Molière": 1.8}, "nuclear_stopping": {"P on P": {"energy_in_the_laboratory_eV": 6000, "eV_Å²": {"r²SCAN": 894.0, "ZBL": 831.0}}}}]}, "electronic_states": {"about": "In r²SCAN. The screening is the energy as a share of the bare nuclei's repulsion. The spin is the excess of electrons with one spin over those with the other, or 2S. Where S² is well over S(S + 1), the determinant mixes several spin states, and its spin needn't be the true ground state's. Other methods' spins are given where their lowest configuration's differs. A dipole is positive if the second atom's end is. The next configuration's energy is over the lowest's, and is given only where one that was run lies within 1 eV. It has to differ in its numbers of σ, π, δ or φ electrons, or of doubly filled orbitals.", "values": [{"distance_Å": 0.125, "screening": 0.437, "electrons": "14 σ, 12 π, 4 δ", "spin": 0, "S²": 0.0, "highest_filled_level_eV": -4.89, "starts_tried": 4}, {"distance_Å": 0.15, "screening": 0.384, "electrons": "14 σ, 12 π, 4 δ", "spin": 0, "S²": 0.0, "highest_filled_level_eV": -5.46, "starts_tried": 5}, {"distance_Å": 0.2, "screening": 0.298, "electrons": "14 σ, 12 π, 4 δ", "spin": 0, "S²": 0.0, "highest_filled_level_eV": -6.08, "starts_tried": 6}, {"distance_Å": 0.25, "screening": 0.234, "electrons": "14 σ, 12 π, 4 δ", "spin": 0, "S²": 0.0, "highest_filled_level_eV": -6.23, "starts_tried": 9}, {"distance_Å": 0.3, "screening": 0.189, "electrons": "15 σ, 12 π, 3 δ", "spin": 2, "S²": 2.01, "highest_filled_level_eV": -6.95, "starts_tried": 12}, {"distance_Å": 0.35, "screening": 0.158, "electrons": "15 σ, 12 π, 3 δ", "spin": 2, "S²": 2.01, "highest_filled_level_eV": -7.11, "starts_tried": 17}, {"distance_Å": 0.4, "screening": 0.137, "electrons": "16 σ, 12 π, 2 δ", "spin": 2, "S²": 2.01, "highest_filled_level_eV": -5.98, "spin_in_other_methods": {"Hartree–Fock": 4, "MP2": 4}, "next_configuration_eV": 0.01, "starts_tried": 21}, {"distance_Å": 0.45, "screening": 0.113, "electrons": "17 σ, 12 π, 1 δ", "spin": 2, "S²": 2.0, "highest_filled_level_eV": -5.83, "starts_tried": 16}, {"distance_Å": 0.5, "screening": 0.0924, "electrons": "17 σ, 12 π, 1 δ", "spin": 2, "S²": 2.0, "highest_filled_level_eV": -5.1, "spin_in_other_methods": {"MP2": 0, "CCSD(T)": 0}, "next_configuration_eV": 0.76, "starts_tried": 13}, {"distance_Å": 0.6, "screening": 0.0636, "electrons": "18 σ, 12 π", "spin": 0, "S²": 0.0, "highest_filled_level_eV": -4.91, "next_configuration_eV": 0.32, "starts_tried": 9}, {"distance_Å": 0.7, "screening": 0.0456, "electrons": "18 σ, 12 π", "spin": 0, "S²": 0.0, "highest_filled_level_eV": -4.35, "starts_tried": 9}, {"distance_Å": 0.8, "screening": 0.0338, "electrons": "18 σ, 12 π", "spin": 0, "S²": 0.0, "highest_filled_level_eV": -3.97, "starts_tried": 11}, {"distance_Å": 0.9, "screening": 0.0255, "electrons": "18 σ, 12 π", "spin": 0, "S²": 0.0, "highest_filled_level_eV": -3.9, "starts_tried": 7}, {"distance_Å": 1.0, "screening": 0.019, "electrons": "18 σ, 12 π", "spin": 0, "S²": 0.0, "highest_filled_level_eV": -4.19, "starts_tried": 7}, {"distance_Å": 1.1, "screening": 0.0135, "electrons": "18 σ, 12 π", "spin": 0, "S²": 0.0, "highest_filled_level_eV": -4.8, "starts_tried": 7}, {"distance_Å": 1.2, "screening": 0.00888, "electrons": "18 σ, 12 π", "spin": 0, "S²": 0.0, "highest_filled_level_eV": -5.5, "starts_tried": 6}, {"distance_Å": 1.3, "screening": 0.00512, "electrons": "18 σ, 12 π", "spin": 0, "S²": 0.0, "highest_filled_level_eV": -6.11, "starts_tried": 6}, {"distance_Å": 1.4, "screening": 0.00227, "electrons": "18 σ, 12 π", "spin": 0, "S²": 0.0, "highest_filled_level_eV": -6.56, "starts_tried": 6}, {"distance_Å": 1.5, "screening": 0.000224, "electrons": "18 σ, 12 π", "spin": 0, "S²": 0.0, "highest_filled_level_eV": -6.88, "starts_tried": 6}, {"distance_Å": 1.6, "screening": -0.00118, "electrons": "18 σ, 12 π", "spin": 0, "S²": 0.0, "highest_filled_level_eV": -7.1, "starts_tried": 6}, {"distance_Å": 1.8, "screening": -0.00262, "electrons": "18 σ, 12 π", "spin": 0, "S²": 0.0, "highest_filled_level_eV": -7.38, "starts_tried": 6}]}, "convergence_with_the_basis": [{"distance_Å": 0.25, "r²SCAN_eV": {"double_zeta": 3060.3, "triple_zeta": 3029.7, "quadruple_zeta": 3027.6}, "triple_over_quadruple_in_%": 0.1}, {"distance_Å": 0.6, "r²SCAN_eV": {"double_zeta": 345.4, "triple_zeta": 343.4, "quadruple_zeta": 343.3}, "triple_over_quadruple_in_%": 0.0}, {"distance_Å": 1.2, "r²SCAN_eV": {"double_zeta": 24.31, "triple_zeta": 23.97, "quadruple_zeta": 23.93}, "triple_over_quadruple_in_%": 0.1}, {"distance_Å": 1.4, "r²SCAN_eV": {"double_zeta": 5.488, "triple_zeta": 5.264, "quadruple_zeta": 5.246}, "triple_over_quadruple_in_%": 0.4}], "against_VASP": {"about": "How close VASP's PAW files can come. These are other runs than those above: r²SCAN without spin and with Fermi smearing of 0.3 eV, for the pair and its atoms, so that both codes treat spin and occupations alike. The values are free energies. VASP had its PBE-made files, a cubic box of 11 Å and the stated cutoff. Its error is against PySCF with all electrons, and includes those of its frozen cores, its overlapping spheres, its cutoff and its box, and that of PySCF's basis. The box's reached 3.5% in tests with Cs, at 3 eV. VASP's error is given as a percentage only where the all-electron repulsion is over 3 eV. A null is a run that didn't converge or finish, as VASP's may not where its spheres overlap far.", "values": [{"distance_Å": 0.7, "all_electrons_eV": 208.6, "VASP_eV": {"P at 400 eV": 195.0, "P_h at 900 eV": 171.4}, "error_in_%": {"P at 400 eV": -6.5, "P_h at 900 eV": -17.8}}, {"distance_Å": 0.8, "all_electrons_eV": 134.5, "VASP_eV": {"P at 400 eV": 138.9, "P_h at 900 eV": 122.7}, "error_in_%": {"P at 400 eV": 3.2, "P_h at 900 eV": -8.8}}, {"distance_Å": 0.9, "all_electrons_eV": 89.4, "VASP_eV": {"P at 400 eV": 97.38, "P_h at 900 eV": 86.53}, "error_in_%": {"P at 400 eV": 8.9, "P_h at 900 eV": -3.2}}, {"distance_Å": 1.0, "all_electrons_eV": 59.24, "VASP_eV": {"P at 400 eV": 65.36, "P_h at 900 eV": 58.61}, "error_in_%": {"P at 400 eV": 10.3, "P_h at 900 eV": -1.1}}, {"distance_Å": 1.1, "all_electrons_eV": 37.46, "VASP_eV": {"P at 400 eV": 40.44, "P_h at 900 eV": 37.01}, "error_in_%": {"P at 400 eV": 8.0, "P_h at 900 eV": -1.2}}, {"distance_Å": 1.2, "all_electrons_eV": 21.52, "VASP_eV": {"P at 400 eV": 22.36, "P_h at 900 eV": 21.14}, "error_in_%": {"P at 400 eV": 3.9, "P_h at 900 eV": -1.8}}, {"distance_Å": 1.3, "all_electrons_eV": 10.31, "VASP_eV": {"P at 400 eV": 10.25, "P_h at 900 eV": 10.07}, "error_in_%": {"P at 400 eV": -0.6, "P_h at 900 eV": -2.3}}, {"distance_Å": 1.4, "all_electrons_eV": 2.82, "VASP_eV": {"P at 400 eV": 2.546, "P_h at 900 eV": 2.695}}, {"distance_Å": 1.5, "all_electrons_eV": -1.96, "VASP_eV": {"P at 400 eV": -2.205, "P_h at 900 eV": -2.022}}, {"distance_Å": 1.6, "all_electrons_eV": -4.844, "VASP_eV": {"P at 400 eV": -5.016, "P_h at 900 eV": -4.877}}, {"distance_Å": 1.8, "all_electrons_eV": -7.165, "VASP_eV": {"P at 400 eV": -7.239, "P_h at 900 eV": -7.181}}, {"distance_Å": 2.0, "all_electrons_eV": -7.137, "VASP_eV": {"P at 400 eV": -7.162, "P_h at 900 eV": -7.149}}]}, "run_times": ["a free atom's levels in PySCF, in r²SCAN and then Hartree–Fock, to choose its frozen core (1 atoms): 3 s on 16 vCPUs (AMD EPYC).", "all-electron runs of a free atom in PySCF: a search of its configurations in r²SCAN, and then LDA, PBE0, ωB97M-V, Hartree–Fock, MP2 and CCSD(T) (1 atoms): 8 s on 16 vCPUs (AMD EPYC).", "all-electron runs of the pair at each distance in PySCF: a search of its configurations in r²SCAN, and then LDA, PBE0, ωB97M-V, Hartree–Fock, MP2 and CCSD(T) (2 atoms): 1,032 s on 16 vCPUs (AMD EPYC).", "a search of the pair's configurations, in all-electron Hartree–Fock in PySCF (2 atoms): 37 s on 16 vCPUs (AMD EPYC).", "all-electron r²SCAN single points without spin in PySCF, of the pair and its atoms (2 atoms): 22 s on 16 vCPUs (AMD EPYC)."]}